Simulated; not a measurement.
{"material": "amorphous Sr₀.₈Ge₀.₂O₁.₂ on 4H-SiC", "family": "amorphous insulators on GaN and silicon carbide", "design": {"channel": "4H-SiC", "host": "Sr", "guest": "Ge", "share": 0.2, "nitrogen": 0}, "what": "one cell of amorphous Sr₀.₈Ge₀.₂O₁.₂", "formula": "Sr36Ge9O54", "method": "Quenched from the melt with the learned potential PET-MAD, which also gave the vibrations, and relaxed with its cell in r²SCAN (our DFT code). The gap with vibrations is from one snapshot, so its difference from the gap at rest is noisy. A gap is at Γ. It passes over one filled level for every 20 anions, and up to as many empty ones that are spread over fewer than ten atoms. Our DFT code is version 0.2.0, and VASP is version 6.6.1, in our patched build r10. PET-MAD gives forces in two ways, as the gradient of its energy and by a quicker direct prediction, which needn't agree with it. This cell was quenched with the gradient, and the glasses in the method's own check against measurements with the direct forces. The optical permittivity is from r²SCAN in VASP.", "check_against_measurements": {"summary": "Barriers for holes were compared with 18 photoemission values from three groups, mostly of simple oxides on GaN. A change of insulator within one group's values was 0.63 eV off, against 1.03 eV for predicting no change, but among the metal oxides alone it was hardly better than predicting no change. Barriers for electrons failed the same check (1.6 eV off, no better than no change), and oxynitrides, the interface's own dipole and the other properties are unchecked.", "properties": {"barrier for holes": {"bar": "missed, with an error in a change of 0.63 eV, where 0.5 was allowed and predicting no change gives 1.03", "least_change_taken_as_resolved": "0.65 eV"}}, "failed": {"barrier for electrons": "an error in a change of 1.63 eV, against a bar of 0.50 and 1.60 for predicting no change"}}, "known_limit": "Against 12 measured cases on GaN and SiC, ten of this method's conduction edges were within about 0.8 eV, as often high as low. MgO's was about 3 eV too low, and that of an oxide of Al and Ti 1.5 eV too high. So a change in the barrier for electrons between insulators was no better than predicting none.", "caveats": ["By our own rule, a cell is partly crystallised if its cations' strongest Bragg peak is over half a perfect crystal's. Glassy ones have 0.15 to 0.4 of it, and some lie between.", "The hybrid's gaps of these glasses can miss those of real films by about 2 eV either way. Silica's is 9.9 eV against a measured 8.9 (Afanas'ev and Stesmans, 2000), and MgO's barriers on GaN are 2.3 eV for holes and 0.1 for electrons, against a measured 1.2 and 2.8 (Supardan and colleagues, 2019)."], "quench_ps": 13.8, "partly_crystallised": false, "density_g_cm3": 4.274, "optical_permittivity_zz": 3.056, "gap_ev": {"r2scan": 2.816, "hse06": 3.767, "dielectric_dependent_pbe0": 5.16, "dielectric_dependent_pbe0_with_vibrations": 4.951}, "cations": {"Ge": {"anions_around": 4.0, "median_bond_angstrom": 1.765}, "Sr": {"anions_around": 5.611, "median_bond_angstrom": 2.526}}, "largest_force_left_ev_angstrom": 0.038, "structure_from_learned_potential": {"lattice_angstrom": [[12.209, 0.0, 0.0], [0.0, 12.209, 0.0], [0.0, 0.0, 12.209]], "sites_fractional": [["Ge", 0.1158, 0.4447, 0.0085], ["O", 0.2769, 0.5143, 0.5065], ["O", 0.7187, 0.4485, 0.8818], ["Sr", 0.2333, 0.2539, 0.1393], ["Sr", 0.1471, 0.9964, 0.9538], ["Sr", 0.6328, 0.9966, 0.0813], ["Sr", 0.2948, 0.7091, 0.5193], ["Sr", 0.0526, 0.902, 0.4855], ["O", 0.8107, 0.3148, 0.1551], ["O", 0.1757, 0.5679, 0.968], ["O", 0.923, 0.7437, 0.4331], ["Sr", 0.6366, 0.2646, 0.9055], ["O", 0.0047, 0.0886, 0.0931], ["Sr", 0.6177, 0.3693, 0.4881], ["O", 0.198, 0.9092, 0.1407], ["Sr", 0.8255, 0.3584, 0.6996], ["Sr", 0.597, 0.5465, 0.7431], ["O", 0.6416, 0.747, 0.6845], ["Ge", 0.5494, 0.7777, 0.3343], ["Sr", 0.2864, 0.1572, 0.4444], ["O", 0.1962, 0.3383, 0.954], ["O", 0.2417, 0.9689, 0.4737], ["Sr", 0.3718, 0.9298, 0.0658], ["O", 0.8196, 0.5959, 0.0935], ["Sr", 0.7142, 0.062, 0.7491], ["Ge", 0.3242, 0.4338, 0.6153], ["Sr", 0.8593, 0.0756, 0.2318], ["O", 0.2871, 0.2959, 0.594], ["Sr", 0.1193, 0.0542, 0.2518], ["Ge", 0.4616, 0.6853, 0.0086], ["Ge", 0.5691, 0.8326, 0.5947], ["O", 0.6192, 0.3819, 0.2711], ["Sr", 0.9188, 0.2294, 0.9911], ["O", 0.3048, 0.1159, 0.0054], ["Ge", 0.9641, 0.0657, 0.7318], ["Ge", 0.7207, 0.2792, 0.2618], ["O", 0.3053, 0.8861, 0.8761], ["Sr", 0.9362, 0.4784, 0.2017], ["O", 0.7929, 0.917, 0.1432], ["O", 0.3531, 0.7139, 0.0999], ["Sr", 0.4698, 0.2318, 0.2617], ["O", 0.4197, 0.7251, 0.3645], ["O", 0.1655, 0.756, 0.6599], ["O", 0.1537, 0.7473, 0.3778], ["O", 0.9685, 0.0382, 0.3807], ["Sr", 0.2352, 0.7051, 0.8362], ["Sr", 0.1397, 0.7299, 0.0993], ["Sr", 0.4911, 0.8601, 0.8231], ["O", 0.3279, 0.0959, 0.2568], ["O", 0.0161, 0.3509, 0.6351], ["Sr", 0.1564, 0.2763, 0.7548], ["Sr", 0.995, 0.8004, 0.7454], ["Sr", 0.6779, 0.4805, 0.0834], ["O", 0.4674, 0.4331, 0.6355], ["O", 0.5013, 0.196, 0.4573], ["Sr", 0.8952, 0.9481, 0.9827], ["Sr", 0.3139, 0.8932, 0.312], ["O", 0.9785, 0.4244, 0.9719], ["O", 0.3254, 0.1181, 0.7662], ["O", 0.0692, 0.9969, 0.6627], ["O", 0.5955, 0.9732, 0.6144], ["O", 0.4324, 0.6566, 0.8675], ["O", 0.8791, 0.9573, 0.7811], ["O", 0.7165, 0.4891, 0.5966], ["O", 0.0254, 0.1356, 0.8425], ["O", 0.0454, 0.8117, 0.9334], ["Sr", 0.3557, 0.4559, 0.9102], ["O", 0.9959, 0.6713, 0.2244], ["Sr", 0.8056, 0.7428, 0.2202], ["Ge", 0.0299, 0.6742, 0.3639], ["O", 0.3509, 0.3823, 0.2385], ["Sr", 0.8781, 0.5766, 0.9056], ["O", 0.1185, 0.4302, 0.1525], ["Sr", 0.792, 0.661, 0.5653], ["O", 0.5319, 0.9108, 0.2798], ["O", 0.1306, 0.2374, 0.3462], ["O", 0.876, 0.1469, 0.6535], ["Sr", 0.6157, 0.0457, 0.421], ["O", 0.5411, 0.8071, 0.0079], ["O", 0.6535, 0.2452, 0.716], ["Sr", 0.0711, 0.534, 0.6155], ["O", 0.4405, 0.2757, 0.8868], ["O", 0.5013, 0.5513, 0.0481], ["O", 0.7838, 0.2577, 0.3894], ["O", 0.6198, 0.6754, 0.2659], ["Sr", 0.4685, 0.2191, 0.6593], ["O", 0.0297, 0.536, 0.4063], ["O", 0.6245, 0.804, 0.4612], ["Ge", 0.3909, 0.1383, 0.8937], ["O", 0.4299, 0.8163, 0.6249], ["O", 0.2529, 0.4789, 0.734], ["Sr", 0.4353, 0.5597, 0.2372], ["O", 0.9183, 0.623, 0.7133], ["O", 0.6587, 0.1485, 0.2309], ["Sr", 0.1886, 0.4213, 0.3493], ["O", 0.7579, 0.1081, 0.9538], ["Sr", 0.9703, 0.2172, 0.4774], ["Sr", 0.2639, 0.9459, 0.6725], ["O", 0.5097, 0.0534, 0.9122]]}, "structure_after_r2scan": {"lattice_angstrom": [[12.724, 0.063, -0.003], [0.063, 11.791, -0.152], [-0.003, -0.152, 12.102]], "sites_fractional": [["Ge", 0.1147, 0.4441, 0.0071], ["O", 0.274, 0.5088, 0.5108], ["O", 0.7256, 0.4501, 0.8855], ["Sr", 0.23, 0.2498, 0.1398], ["Sr", 0.1471, 0.9962, 0.9574], ["Sr", 0.6349, 0.9878, 0.0777], ["Sr", 0.2972, 0.7088, 0.513], ["Sr", 0.058, 0.9024, 0.4876], ["O", 0.8017, 0.3211, 0.1604], ["O", 0.1726, 0.5697, 0.9671], ["O", 0.9301, 0.7418, 0.4469], ["Sr", 0.6358, 0.266, 0.904], ["O", 0.9976, 0.0924, 0.0989], ["Sr", 0.6153, 0.3676, 0.4962], ["O", 0.1993, 0.9111, 0.1392], ["Sr", 0.8259, 0.3651, 0.7021], ["Sr", 0.593, 0.5463, 0.7485], ["O", 0.6338, 0.7551, 0.6834], ["Ge", 0.5495, 0.7777, 0.3259], ["Sr", 0.2871, 0.16, 0.4413], ["O", 0.1929, 0.3332, 0.952], ["O", 0.239, 0.9654, 0.4693], ["Sr", 0.3706, 0.9327, 0.0651], ["O", 0.8238, 0.6023, 0.098], ["Sr", 0.7248, 0.0598, 0.7376], ["Ge", 0.3263, 0.4313, 0.6204], ["Sr", 0.8577, 0.083, 0.2374], ["O", 0.2928, 0.2876, 0.6035], ["Sr", 0.1138, 0.0537, 0.255], ["Ge", 0.4616, 0.681, 0.0079], ["Ge", 0.564, 0.8392, 0.5898], ["O", 0.61, 0.3863, 0.274], ["Sr", 0.9107, 0.2336, 0.9913], ["O", 0.3044, 0.1193, 0.0016], ["Ge", 0.966, 0.0686, 0.732], ["Ge", 0.7104, 0.2822, 0.2621], ["O", 0.3016, 0.8834, 0.8744], ["Sr", 0.9387, 0.4765, 0.198], ["O", 0.7949, 0.9199, 0.1439], ["O", 0.3565, 0.7106, 0.099], ["Sr", 0.4669, 0.2251, 0.2552], ["O", 0.4273, 0.721, 0.3611], ["O", 0.1697, 0.752, 0.6568], ["O", 0.1523, 0.7326, 0.3791], ["O", 0.9709, 0.0389, 0.3812], ["Sr", 0.2425, 0.6943, 0.831], ["Sr", 0.1358, 0.7283, 0.1025], ["Sr", 0.4828, 0.8609, 0.8208], ["O", 0.325, 0.0931, 0.2528], ["O", 0.019, 0.3492, 0.6411], ["Sr", 0.1569, 0.271, 0.7549], ["Sr", 0.0073, 0.7972, 0.7482], ["Sr", 0.6793, 0.4954, 0.0927], ["O", 0.4649, 0.4348, 0.634], ["O", 0.4977, 0.1959, 0.4514], ["Sr", 0.8959, 0.9497, 0.9818], ["Sr", 0.3159, 0.8905, 0.3065], ["O", 0.9808, 0.4273, 0.9763], ["O", 0.3383, 0.1101, 0.7646], ["O", 0.0755, 0.0076, 0.6643], ["O", 0.5892, 0.9851, 0.6114], ["O", 0.4322, 0.6507, 0.8651], ["O", 0.8866, 0.9528, 0.7726], ["O", 0.715, 0.4945, 0.6023], ["O", 0.0203, 0.1366, 0.8495], ["O", 0.045, 0.8159, 0.9384], ["Sr", 0.3516, 0.4513, 0.9201], ["O", 0.9926, 0.6758, 0.2283], ["Sr", 0.8091, 0.7483, 0.2325], ["Ge", 0.0278, 0.6687, 0.3676], ["O", 0.3479, 0.378, 0.2333], ["Sr", 0.8769, 0.5808, 0.9104], ["O", 0.1187, 0.4336, 0.1523], ["Sr", 0.7934, 0.6687, 0.5773], ["O", 0.5295, 0.9133, 0.2705], ["O", 0.1326, 0.2409, 0.3498], ["O", 0.8799, 0.1505, 0.6536], ["Sr", 0.6161, 0.047, 0.4147], ["O", 0.539, 0.8043, 0.0055], ["O", 0.654, 0.2485, 0.7097], ["Sr", 0.0735, 0.5341, 0.6131], ["O", 0.4454, 0.2764, 0.8867], ["O", 0.5032, 0.5425, 0.0441], ["O", 0.7716, 0.2511, 0.3888], ["O", 0.6233, 0.6749, 0.2554], ["Sr", 0.4733, 0.2089, 0.6567], ["O", 0.0244, 0.5244, 0.4033], ["O", 0.6205, 0.8119, 0.4547], ["Ge", 0.3938, 0.1377, 0.8953], ["O", 0.4302, 0.8217, 0.6173], ["O", 0.2574, 0.4804, 0.74], ["Sr", 0.4452, 0.5481, 0.2372], ["O", 0.9211, 0.621, 0.7156], ["O", 0.6528, 0.1489, 0.2224], ["Sr", 0.1907, 0.43, 0.3439], ["O", 0.7576, 0.1079, 0.9432], ["Sr", 0.9734, 0.2255, 0.4788], ["Sr", 0.2623, 0.9453, 0.6721], ["O", 0.5049, 0.0495, 0.9245]]}, "run_times": ["r²SCAN and HSE06 on the channel's crystal in our DFT code (8 atoms): 8 s on 16 vCPUs (Intel Xeon).", "melt and quench of the insulator on the channel with PET-MAD, 10 runs (279 atoms): 861 to 2,237 s each on 16 vCPUs (AMD EPYC, Intel Xeon).", "r²SCAN relaxation of the stack in our DFT code, 10 runs (375 atoms): 296 to 822 s each on 16 vCPUs (AMD EPYC, Intel Xeon).", "melt, quench and vibrations of the glass with PET-MAD, on its energy's gradient, 6 runs (99 atoms): 2,099 to 3,152 s each on 4 vCPUs (AMD EPYC, Intel Xeon).", "r²SCAN relaxation of the glass in our DFT code, 6 runs (99 atoms): 117 to 801 s each on 16 vCPUs (AMD EPYC, Intel Xeon).", "levels of the glass in our DFT code, once with HSE06 and twice with dielectric-dependent PBE0, 6 runs (99 atoms): 247 to 426 s each on 16 vCPUs (AMD EPYC, Intel Xeon)."]}